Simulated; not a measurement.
{"formula": "Y6Ni2In", "space_group": "Immm", "property": "orbital make-up of the electronic states", "method": {"name": "r²SCAN, with Löwdin's projections of the states", "program": "our DFT code", "known_error": "In our tests on 61 crystals, our DFT code and VASP agreed within 0.05 eV on a centre and 1 point on a share nine times in ten, but another choice of orbitals often changes a share by 10 to 60% of itself, and typically moves a centre by 0.1 eV, or by 0.3 for an early metal's d and 0.7 for a metal's p."}, "notes": ["Our DFT code projects the states on free atoms' orbitals, made orthogonal by Löwdin's method, and our own script averages over energy, so counts and shares are approximate.", "A shell's centre is the mean energy of the middle 80% of its filled states, over all its element's atoms, and its marks are the means around their 10% and 90% points. Its count includes its share of the bonds, so a formally empty shell has one too.", "Energies are from the Fermi level, and states are counted down to −12 eV, or −17 for Y 4d, In 5s and In 5p. A shell may have gaps between its marks, so its centre is a mean and needn't be a level. Weight in a distant band can pull a mark far out, and the centre too.", "Densities of states are of both spins, and are converged to about 5%, except beside narrow peaks and in dips. Those at the Fermi level are averaged over about 0.1 eV, so beside a steep edge they take in its tail.", "The rest of the states lies in shells that aren't named, such as most elements' outer s, or in no orbital, as between the atoms. Most metals' empty p shells aren't projected on, so their neighbours' counts and shares take in part of that weight.", "The d shell of Y is wide enough to take in part of the neighbours' states, so its weight in the filled states and at the Fermi level can be too high.", "These states are calculated without spin–orbit coupling, which would split In 5p."], "structure": {"cell": {"a": 9.42, "b": 9.781, "c": 10.057}, "sites": [["Y", "8l", 0, 0.2951, 0.2306], ["Y", "8m", 0.1935, 0, 0.1742], ["Y", "8n", 0.2922, 0.318, 0], ["Ni", "4g", 0, 0.1439, 0], ["Ni", "4i", 0, 0, 0.378], ["In", "2b", 0, 0.5, 0.5], ["In", "2d", 0.5, 0, 0.5]], "relaxed_in": "r²SCAN", "starting_structure": "a calculated one from the Alexandria database"}, "values": {"filled_shells": {"Y 4d": {"electrons_per_atom": 2.0, "centre_eV": -1.45, "lower_mark_eV": -3.3, "upper_mark_eV": -0.2}, "Ni 3d": {"electrons_per_atom": 8.9, "centre_eV": -2.01, "lower_mark_eV": -2.6, "upper_mark_eV": -1.3}, "In 5s": {"electrons_per_atom": 1.2, "centre_eV": -5.76, "lower_mark_eV": -6.4, "upper_mark_eV": -3.3}, "In 5p": {"electrons_per_atom": 2.6, "centre_eV": -1.72, "lower_mark_eV": -3.3, "upper_mark_eV": -0.6}}, "states_at_the_fermi_level_per_eV_per_atom": 0.83, "mean_states_per_eV_per_atom_in_ranges_from_the_fermi_level": {"−1.5 to 0 eV": 0.88, "−0.3 to 0 eV": 0.92, "0 to 0.3 eV": 0.78, "0 to 1.5 eV": 1.14}, "shares_at_the_fermi_level_percent": {"Y 4d": 70, "Ni 3d": 9, "In 5p": 4, "the rest": 17}, "states_at_the_fermi_level_per_eV_per_atom_of_its_element": {"Y 4d": 0.87, "Ni 3d": 0.34, "In 5s": 0.028, "In 5p": 0.27}}, "ground_state": {"method": "r²SCAN", "program": "our DFT code", "energy_above_hull_meV_per_atom": 7, "magnetic_order": "none"}, "notes_on_the_results": {"notes": ["Within 1.5 eV of the Fermi level the density of states, per eV and atom and averaged over about 0.1 eV, is highest (1.72) at +1.15 eV. Within 1.5 eV of the Fermi level it is lowest (0.57) at −1.25 eV."]}, "run_times": {"this_property": ["Our DFT code, r²SCAN single point with density of states (18 atoms, 6×6×6 k-mesh, 10×10×10 k-mesh for the density of states): 68 s on 16 vCPUs (AMD EPYC)."]}}